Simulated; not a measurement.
{"formula": "AsS2", "space_group": "P2_1", "property": "core-level shift in X-ray photoemission", "of": {"line": "As 3d", "reference": "arsenic, in space group 166"}, "method": {"name": "r²SCAN without spin–orbit coupling, with a core electron taken out of one atom in a supercell of 48 atoms, and the valence electrons relaxed (ΔSCF). Our own script subtracts the reference crystal's result", "program": "VASP 6.6.1, with our DFT code and pydefect 0.10.1 for a charged supercell's images", "known_error": "In our tests on 31 lines of mostly covalent crystals with a gap and no oxygen or halogen, it missed the measured shifts by 0.3 eV on average, usually too high, and by about 0.9 in diamond, AlN and ZnS, while in ionic oxides most shifts were about 1 eV too high."}, "notes": ["The hole leaves the supercell charged. The screening part includes a correction of +0.26 eV for its periodic images, with the electrons' permittivity of 6.7 to 8.1 that our DFT code gives in r²SCAN.", "Counted from the valence band's top, as the known error's measurements of such crystals are too, a shift tells as much of that top as of the atom's charge. Counted from the Fermi level, as most spectra are, the line would lie higher by up to that top's real distance from the conduction band. The top is r²SCAN's, whose error differs between kinds of state, so a small shift between two crystals with unlike tops may be the functional's.", "The sites of As are numbered as the structure lists them, and a value without a site is the mean over its atoms.", "A positive shift is a higher binding energy than the reference's. The initial-state part is from the level's depth in the ground state, and the screening part is positive where the hole is screened less well than in the reference. Satellites, vibrations and surfaces are left out.", "The level's depth is from the crystal's own cell, and the screening part from two runs of the supercell with the same settings, with the hole and without. There the hole's atom is a species of its own, and the others may have softer PAW files.", "The reference was calculated at its measured structure.", "The remaining notes are on the crystal's structure and ground state.", "The gap in r²SCAN+rVV10 is typically 20 to 30% too narrow, by our tests."], "caution": "Some of these results are doubtful; see the notes after them.", "values": {"binding_energy_from_the_valence_band_top_eV": 41.88, "binding_energy_shift_eV": 0.18, "initial_state_part_eV": -0.47, "screening_part_eV": 0.65, "binding_energy_from_the_valence_band_top_by_site_eV": {"As1": 41.76, "As2": 42.02, "As3": 42.03, "As4": 41.71}, "binding_energy_shift_by_site_eV": {"As1": 0.06, "As2": 0.32, "As3": 0.33, "As4": 0.01}, "initial_state_part_by_site_eV": {"As1": -0.54, "As2": -0.37, "As3": -0.38, "As4": -0.6}, "screening_part_by_site_eV": {"As1": 0.6, "As2": 0.69, "As3": 0.72, "As4": 0.6}, "counted_from": "the valence band's top", "reference_counted_from": "the Fermi level"}, "structure": {"cell": {"a": 7.154, "b": 10.007, "c": 7.923, "beta": 106.17}, "sites": [["As", "2a", 0.0354, 0, 0.3759], ["As", "2a", 0.1107, 0.5092, 0.1562], ["As", "2a", 0.2676, 0.2839, 0.9375], ["As", "2a", 0.4055, 0.2906, 0.4684], ["S", "2a", 0.051, 0.2848, 0.6595], ["S", "2a", 0.0532, 0.2877, 0.1117], ["S", "2a", 0.237, 0.9742, 0.6591], ["S", "2a", 0.2692, 0.0007, 0.2194], ["S", "2a", 0.3186, 0.5055, 0.9783], ["S", "2a", 0.3191, 0.5065, 0.4359], ["S", "2a", 0.3616, 0.7884, 0.6858], ["S", "2a", 0.3956, 0.8155, 0.2457]], "relaxed_in": "r²SCAN+rVV10", "starting_structure": "a calculated one from the Materials Project"}, "ground_state": {"method": "r²SCAN+rVV10", "program": "our DFT code", "energy_above_hull_meV_per_atom": 19, "magnetic_order": "none"}, "notes_on_the_results": {"notes": ["In the supercell of the reference, arsenic, the hole raises the Fermi level by 0.2 eV, so these energies may all be too low by up to that much.", "The remaining notes are on the crystal's structure and ground state.", "Only estimates put some other structures of this formula higher, so one may still be lower. They rest partly on a stored DFT result in ABINIT's r²SCAN, shifted by a fit to the scale of our DFT code's r²SCAN+rVV10, and partly on a structure that a learned potential relaxed, and DFT didn't."]}, "run_times": {"this_property": ["Our DFT code, r²SCAN DFPT permittivity and Born charges with their ground state (24 atoms, 40 k-points, 192-point k-mesh for the field's response in a reduced basis): 9.3 min on 16 vCPUs (AMD EPYC).", "pydefect, image-charge correction: 2 s on 4 vCPUs (Intel Xeon).", "Its runs, timed or not, include those on its reference."]}}